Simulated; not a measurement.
{"formula": "Ce2Pt7Si4", "space_group": "Pnma", "property": "relaxed structure and formation energy", "method": {"name": "r²SCAN", "program": "our DFT code", "known_error": "On alloys and other crystals with few anions or none in our tests, it missed measured formation enthalpies by 0.05 eV per atom and volumes by 1.5% on average. Its competing phases and elements may have used any of our builds. Put on one zero, their energies agreed within 0.13 meV per atom in nine of ten, but about one magnetic run in fifty ended in another state."}, "notes": ["A learned potential took the relaxation's first steps, and DFT finished it. No distortion of lower symmetry was looked for, except any that an order of spins or orbitals brings, so the crystal may be unstable against one.", "The values with spin–orbit coupling rest on a further run, with no atom moved and the spins started along c. All the others leave it out. In our tests on six compounds, our DFT code and VASP differed by 0.01 eV per atom on average in the coupling's effect on the formation energy.", "The hull is built from a list of measured and predicted phases of these elements, in the same method. Most of those were relaxed by a learned potential and then loosely by DFT, which in a few left the potential's cell as it was.", "In our tests the cohesive energies of 22 transition metals missed by 0.4 eV per atom on average, and a compound carries its elements' errors in proportion.", "The states at the Fermi level are averaged over about 0.1 eV.", "A label such as Ce1 counts that element's sites, in the structure's order.", "The formation energy is relative to fcc Ce, fcc Pt and diamond Si.", "Our list of phases has no other structure of this formula, so none was compared.", "r²SCAN leaves the 4f electron of trivalent Ce at the Fermi level, which can make an insulator a metal. A partly filled 4f shell has several states in r²SCAN, and a calculation can end in one that is up to 0.1 eV per atom above the lowest.", "r²SCAN can give a metal moments that are too large, or that the real one lacks, and can choose the wrong order.", "The moment on Ce is the spin alone, without the orbital moment, which opposes the spin and is usually larger."], "caution": "Some of these results are doubtful; see the notes after them.", "structure": {"cell": {"a": 19.7, "b": 4.045, "c": 11.272}, "sites": [["Ce", "4c", 0.0294, 0.25, 0.2445], ["Ce", "4c", 0.2186, 0.25, 0.0207], ["Pt", "4c", 0.0333, 0.25, 0.566], ["Pt", "4c", 0.0412, 0.25, 0.9485], ["Pt", "4c", 0.1577, 0.25, 0.4408], ["Pt", "4c", 0.2149, 0.25, 0.6965], ["Pt", "4c", 0.3521, 0.25, 0.7387], ["Pt", "4c", 0.3645, 0.25, 0.3689], ["Pt", "4c", 0.3714, 0.25, 0.1202], ["Si", "4c", 0.0955, 0.25, 0.7517], ["Si", "4c", 0.2451, 0.25, 0.2998], ["Si", "4c", 0.4136, 0.25, 0.9254], ["Si", "4c", 0.415, 0.25, 0.5591]], "relaxed_in": "r²SCAN", "before_relaxation": {"source": "a calculated one from the Materials Project", "space_group": "Pnma", "cell": {"a": 19.811, "b": 4.051, "c": 11.315}, "sites": [["Ce", "4c", 0.0289, 0.25, 0.2431], ["Ce", "4c", 0.2176, 0.25, 0.0212], ["Pt", "4c", 0.0328, 0.25, 0.566], ["Pt", "4c", 0.0413, 0.25, 0.9492], ["Pt", "4c", 0.1587, 0.25, 0.4421], ["Pt", "4c", 0.2151, 0.25, 0.6938], ["Pt", "4c", 0.3511, 0.25, 0.7406], ["Pt", "4c", 0.3634, 0.25, 0.371], ["Pt", "4c", 0.3718, 0.25, 0.1213], ["Si", "4c", 0.0945, 0.25, 0.752], ["Si", "4c", 0.2452, 0.25, 0.2995], ["Si", "4c", 0.4135, 0.25, 0.9248], ["Si", "4c", 0.4147, 0.25, 0.5614]]}}, "values": {"formation_energy_eV_per_atom": -1.073, "energy_above_hull_meV_per_atom": 16, "cohesive_energy_eV_per_atom": 6.18, "band_gap_eV": 0.0, "states_at_fermi_level_per_eV_per_atom": 0.55, "unenhanced_sommerfeld_coefficient_mJ_per_K2_per_mol_of_atoms": 1.3, "density_g_per_cm3": 13.0, "volume_Å3_per_atom": 17.27, "magnetic_order": "antiferromagnetic", "kind_of_order_is_decided_in_this_method": false, "net_moment_μB_per_formula_unit": 0.0, "formation_energy_with_spin_orbit_eV_per_atom": -1.047, "band_gap_with_spin_orbit_eV": 0.0, "states_at_fermi_level_with_spin_orbit_per_eV_per_atom": 0.56, "dimensions_of_bonding": 3, "is_polar": false, "nearest_neighbours_Å": {"Pt–Si": 2.34, "Ce–Si": 3.08, "Ce–Pt": 3.09}, "neighbours": {"Ce1": "6 Si (2 at 3.08, 2 at 3.11 and 2 at 3.19 Å) and 10 Pt at 3.09 to 3.49 Å", "Ce2": "11 Pt at 3.11 to 3.66 Å and 5 Si (1 at 3.19, 2 at 3.29 and 2 at 3.35 Å) [2 more Si at 3.88 to 3.99 Å]", "Pt1": "4 Si (1 at 2.36, 1 at 2.43 and 2 at 2.77 Å, the nearest two 118° apart), 5 Pt at 2.83 Å and 2 Ce at 3.19 Å", "Pt2": "4 Si (1 at 2.46, 1 at 2.49 and 2 at 2.53 Å), 4 Pt (2 at 2.84 and 2 at 2.89 Å) and 4 Ce (2 at 3.28, 1 at 3.34 and 1 at 3.59 Å)", "Pt3": "3 Si (1 at 2.34 and 2 at 2.47 Å), 6 Pt at 2.83 to 3.09 Å and 3 Ce (2 at 3.29 and 1 at 3.36 Å)", "Pt4": "3 Si (1 at 2.43 and 2 at 2.46 Å), 6 Pt at 2.75 to 3.21 Å and 3 Ce (2 at 3.12 and 1 at 3.66 Å)", "Pt5": "4 Si (1 at 2.37, 1 at 2.43 and 2 at 2.87 Å, the nearest two 119° apart), 3 Pt (1 at 2.75 and 2 at 3.05 Å) and 4 Ce (2 at 3.09 and 2 at 3.47 Å)", "Pt6": "4 Si (1 at 2.36, 1 at 2.48 and 2 at 2.54 Å), 5 Pt (1 at 2.81, 2 at 2.89 and 2 at 3.21 Å) and 3 Ce (2 at 3.11 and 1 at 3.49 Å)", "Pt7": "3 Si (1 at 2.35 and 2 at 2.59 Å), 7 Pt at 2.78 to 2.92 Å and 2 Ce at 3.21 and 3.47 Å [1 more Si at 3.21 Å]", "Si1": "7 Pt at 2.43 to 2.59 Å and 2 Ce at 3.19 Å", "Si2": "7 Pt (4 at 2.34 to 2.48 and 3 at 2.87 to 3.21 Å) and 3 Ce (1 at 3.19 and 2 at 3.29 Å)", "Si3": "7 Pt (5 at 2.35 to 2.47 and 2 at 2.77 Å) and 2 Ce at 3.08 Å", "Si4": "5 Pt at 2.36 to 2.53 Å and 4 Ce (2 at 3.11 and 2 at 3.35 Å)"}, "shortest_distances_of_other_pairs_Å": {"Si–Si": 3.77}, "lowest_mixture_of_other_formulas": [{"formula": "Ce3Pt23Si11", "space_group": "Fm-3m", "share_of_atoms": 0.388, "formation_energy_eV_per_atom": -0.968, "structure_is_from": "the Materials Project"}, {"formula": "CePt2Si2", "space_group": "P4/nmm", "share_of_atoms": 0.35, "formation_energy_eV_per_atom": -1.177, "structure_is_from": "the Materials Project"}, {"formula": "CePt3Si", "space_group": "P4mm", "share_of_atoms": 0.262, "formation_energy_eV_per_atom": -1.154, "structure_is_from": "the Materials Project"}], "energy_above_that_mixture_meV_per_atom": 16}, "notes_on_the_results": {"notes": ["The relaxed crystal is itself among the listed phases, one from the Materials Project, and the Materials Project or the COD lists a sample in its space group.", "The magnetic order is undecided, since the lowest states are too close to rank with confidence."]}, "run_times": {"relaxation_and_ground_state": ["The learned potential PET-MAD, first guess at the structure, which DFT may not use (52 atoms): 10 s on 4 vCPUs (Intel Xeon).", "Our DFT code, r²SCAN single point, 44 runs: from 50 s (52 atoms, 42 k-points, light settings) to 8.0 min (52 atoms, 108 k-points, spin-polarised) on 16 vCPUs (Intel Xeon), summing to 2.2 h.", "Our DFT code, r²SCAN relaxation (52 atoms, 40 k-points, spin-polarised, 7 steps): 5.9 min on 16 vCPUs (Intel Xeon).", "Our DFT code, r²SCAN single point (52 atoms, 42 k-points, spin-polarised, light settings): 20 min on 16 vCPUs (Intel Xeon).", "Our DFT code, r²SCAN single point (52 atoms, 42 k-points, spin-polarised, light settings): 57 min on 32 vCPUs (Intel Xeon).", "Our DFT code, r²SCAN single point, with its SCF unconverged (52 atoms, 42 k-points, spin-polarised, light settings): 42 min on 16 vCPUs (Intel Xeon).", "Our DFT code, r²SCAN relaxation, with its SCF unconverged (52 atoms, 40 k-points, spin-polarised): 67 min on 16 vCPUs (Intel Xeon).", "Our DFT code, r²SCAN relaxation (52 atoms, 40 k-points, spin-polarised, 4 steps): 4.9 h on 32 vCPUs (Intel Xeon).", "Our DFT code, r²SCAN single point with band energies (52 atoms, 108 k-points, bands at 84 k-points, spin-polarised): 13 min on 16 vCPUs (Intel Xeon).", "Our DFT code, r²SCAN single point with density of states (52 atoms, 24 k-points, 192-point k-mesh for the density of states, spin-polarised): 31 min on 16 vCPUs (Intel Xeon).", "Our DFT code, r²SCAN+SOC single point with density of states (52 atoms, 24 k-points, 192-point k-mesh for the density of states): 18 min on 16 vCPUs (Intel Xeon).", "Together these used 274 vCPU-hours."]}}